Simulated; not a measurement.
{"formula": "AgIn2AsTe2", "space_group": "I-4m2", "property": "band gap under pressure", "method": {"name": "r²SCAN+rVV10, from cells of slightly less and more volume with the shape and atoms relaxed, at 0 K", "program": "dft", "known_error": "In our tests of r²SCAN on nine mostly stiff crystals without moments, the gap's dE/d ln V was on average 1.0 eV from the measured one and its dE/dP 7 meV per GPa, though a soft crystal's error per GPa can be many times that."}, "notes": ["The remaining notes are on the crystal's structure and ground state.", "r²SCAN+rVV10 puts Cu's and Ag's filled d levels too high, so such a compound's gap is typically 0.6 to 1.1 eV too narrow, and can close.", "With spin–orbit coupling a gap in r²SCAN+rVV10 is usually too narrow, so it needn't be nearer the real one than the gap without."], "caution": "Some of these results are doubtful; see the notes after them.", "values": {"gap_slope_with_pressure_meV_per_GPa": 60.8, "gap_slope_with_log_volume_eV": -2.99, "least_direct_gap_slope_with_log_volume_eV": -2.99, "hydrostatic_bulk_modulus_GPa": 49.2}, "structure": {"cell": {"a": 4.424, "c": 19.357}, "sites": [["Ag", "2a", 0, 0, 0], ["In", "4e", 0, 0, 0.326], ["As", "2c", 0, 0.5, 0.25], ["Te", "4f", 0, 0.5, 0.585]], "relaxed_in": "r²SCAN+rVV10", "starting_structure": "a calculated one, made by putting other elements into a structure from the Materials Project or the Crystallography Open Database and relaxing it with the learned potential PET-OMat"}, "ground_state": {"method": "r²SCAN+rVV10", "program": "dft", "energy_above_hull_meV_per_atom": 12, "band_gap_eV": 0.12, "band_gap_with_spin_orbit_eV": 0.0, "magnetic_order": "none"}, "notes_on_the_results": {"notes": ["With 1% less and more volume (steps of 0.01 in ln V), and the shape and atoms relaxed, the pressure changes by +0.50 and −0.48 GPa, which is a bulk modulus of 49.2 GPa. Each 1% of volume changes a by 0.34% and c by 0.31%.", "The r²SCAN+rVV10 gap changes by +30 meV when squeezed and by −30 meV when stretched, so dE/d ln V is −2.99 eV and dE/dP is 60.8 meV per GPa.", "The gap stays direct, so the least direct gap has nearly the same slope.", "Spin–orbit coupling closes the gap in r²SCAN+rVV10, so these values, which leave it out, may be far off."]}, "run_times": {"this_property": ["r²SCAN+rVV10 relaxation in a fixed cell, 5 runs (6 atoms, 243 k-points): from 10 s (1 step) to 35 s (5 steps) on 16 vCPUs (AMD EPYC), summing to 98 s.", "r²SCAN+rVV10 single point with band energies, 2 runs (6 atoms, 147 k-points, bands at 65 k-points): 25 s each on 4 vCPUs (AMD EPYC).", "r²SCAN+rVV10 single point with band energies (6 atoms, 243 k-points, bands at 127 k-points): 14 s on 16 vCPUs (AMD EPYC).", "Together these used 33 vCPU-minutes."]}}